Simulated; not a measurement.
{"formula": "PdPt2Zn", "space_group": "P2_1/m", "property": "orbital make-up of the electronic states", "method": {"name": "r²SCAN, with Löwdin's projections of the states", "program": "our DFT code", "known_error": "In our tests on 61 crystals, our DFT code and VASP agreed within 0.05 eV on a centre and 1 point on a share nine times in ten, but another choice of orbitals often changes a share by 10 to 60% of itself, and typically moves a centre by 0.1 eV, or by 0.3 for an early metal's d and 0.7 for a metal's p."}, "notes": ["Our DFT code projects the states on free atoms' orbitals, made orthogonal by Löwdin's method, and our own script averages over energy, so counts and shares are approximate.", "A shell's centre is the mean energy of the middle 80% of its filled states, over all its element's atoms, and its marks are the means around their 10% and 90% points. Its count includes its share of the bonds, so a formally empty shell has one too.", "In our tests against measurement (in arXiv:1505.05245 and arXiv:2007.11150), r²SCAN put the d states of Zn and Cd 1.6 to 3.2 eV too high.", "Energies are from the Fermi level, and states are counted down to −12 eV, or −17 for Zn 3d. A shell may have gaps between its marks, so its centre is a mean and needn't be a level. Weight in a distant band can pull a mark far out, and the centre too.", "Densities of states are of both spins, and are converged to about 5%, except beside narrow peaks and in dips. Those at the Fermi level are averaged over about 0.1 eV, so beside a steep edge they take in its tail.", "The rest of the states lies in shells that aren't named, such as most elements' outer s, or in no orbital, as between the atoms. Most metals' empty p shells aren't projected on, so their neighbours' counts and shares take in part of that weight.", "These states are calculated without spin–orbit coupling, which would split Pt 5d."], "structure": {"cell": {"a": 5.445, "b": 3.963, "c": 5.472, "beta": 93.73}, "sites": [["Pd", "2e", 0.1432, 0.25, 0.3841], ["Pt", "2e", 0.119, 0.25, 0.8788], ["Pt", "2e", 0.6141, 0.25, 0.8565], ["Zn", "2e", 0.6439, 0.25, 0.3586]], "relaxed_in": "r²SCAN", "starting_structure": "a calculated one from the Alexandria database"}, "values": {"filled_shells": {"Pd 4d": {"electrons_per_atom": 9.4, "centre_eV": -2.79, "lower_mark_eV": -5.2, "upper_mark_eV": -0.8}, "Pt 5d": {"electrons_per_atom": 9.1, "centre_eV": -3.04, "lower_mark_eV": -5.6, "upper_mark_eV": -0.6}, "Zn 3d": {"electrons_per_atom": 10.0, "centre_eV": -7.06, "lower_mark_eV": -7.3, "upper_mark_eV": -6.0}}, "states_at_the_fermi_level_per_eV_per_atom": 0.74, "mean_states_per_eV_per_atom_in_ranges_from_the_fermi_level": {"−1.5 to 0 eV": 1.17, "−0.3 to 0 eV": 1.15, "0 to 0.3 eV": 0.54, "0 to 1.5 eV": 0.34}, "shares_at_the_fermi_level_percent": {"Pt 5d": 64, "Pd 4d": 22, "the rest": 14}, "states_at_the_fermi_level_per_eV_per_atom_of_its_element": {"Pd 4d": 0.64, "Pt 5d": 0.95, "Zn 3d": 0.013}}, "ground_state": {"method": "r²SCAN", "program": "our DFT code", "energy_above_hull_meV_per_atom": 38, "magnetic_order": "none"}, "notes_on_the_results": {"notes": ["Within 1.5 eV of the Fermi level the density of states, per eV and atom and averaged over about 0.1 eV, is highest (1.49) at the lower end of that range. Within 1.5 eV of the Fermi level it is lowest (0.25) at +1.40 eV."]}, "run_times": {"this_property": ["Our DFT code, r²SCAN single point with density of states (8 atoms, 441 k-points, 2,448-point k-mesh for the density of states): 55 s on 16 vCPUs (Intel Xeon)."]}}